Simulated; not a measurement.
{"formula": "Zr2Ti", "space_group": "Pnma", "property": "relaxed structure and formation energy", "method": {"name": "r²SCAN", "program": "dft", "known_error": "On alloys and other crystals with few anions or none in our tests, it missed measured formation enthalpies by 0.05 eV per atom and volumes by 1.5% on average. Its competing phases and elements may have used any of our builds. Put on one zero, their energies agreed within 0.13 meV per atom in nine of ten, but about one magnetic run in fifty ended in another state."}, "notes": ["A learned potential took the relaxation's first steps, and DFT finished it. No distortion of lower symmetry was looked for, except any that an order of spins or orbitals brings, so the crystal may be unstable against one.", "The hull is built from a list of measured and predicted phases of these elements, in the same method. Most of those were relaxed by a learned potential and then loosely by DFT, which in a few left the potential's cell as it was.", "In our tests the cohesive energies of 22 transition metals missed by 0.4 eV per atom on average, and a compound carries its elements' errors in proportion.", "The states at the Fermi level are averaged over about 0.1 eV.", "A label such as Zr1 counts that element's sites, in the structure's order.", "The formation energy is relative to ω-Zr (lower in r²SCAN than its usual form) and ω-Ti (lower in r²SCAN than its usual form)."], "structure": {"cell": {"a": 8.51, "b": 3.105, "c": 9.759}, "sites": [["Zr", "4c", 0.0639, 0.25, 0.1355], ["Zr", "4c", 0.1061, 0.25, 0.6098], ["Ti", "4c", 0.2519, 0.25, 0.8747]], "relaxed_in": "r²SCAN", "before_relaxation": {"source": "a calculated one from the Open Quantum Materials Database", "space_group": "Pnma", "cell": {"a": 8.439, "b": 3.102, "c": 9.751}, "sites": [["Zr", "4c", 0.0598, 0.25, 0.1359], ["Zr", "4c", 0.1082, 0.25, 0.61], ["Ti", "4c", 0.254, 0.25, 0.876]]}}, "values": {"formation_energy_eV_per_atom": 0.057, "energy_above_hull_meV_per_atom": 57, "cohesive_energy_eV_per_atom": 5.3, "band_gap_eV": 0.0, "states_at_fermi_level_per_eV_per_atom": 0.96, "unenhanced_sommerfeld_coefficient_mJ_per_K2_per_mol_of_atoms": 2.27, "density_g_per_cm3": 5.93, "volume_Å3_per_atom": 21.49, "magnetic_order": "none", "dimensions_of_bonding": 3, "is_polar": false, "nearest_neighbours_Å": {"Zr–Ti": 2.87}, "neighbours": {"Zr1": "5 Ti (1 at 3.01, 2 at 3.11 and 2 at 3.21 Å) and 8 Zr at 3.10 to 3.27 Å", "Zr2": "4 Ti (1 at 2.87 and 3 at 3.02 Å) and 8 Zr at 3.10 to 3.27 Å [anticuboctahedron]", "Ti": "9 Zr at 2.87 to 3.21 Å and 2 Ti at 3.10 Å"}, "lowest_mixture_of_other_formulas": [{"formula": "Zr", "share_of_atoms": 0.667}, {"formula": "Ti", "share_of_atoms": 0.333}], "energy_above_that_mixture_meV_per_atom": 57}, "notes_on_the_results": {"notes": ["Another structure of this formula, one from OQMD in space group Cmcm, lies 14 meV per atom below the crystal. That structure has a formation energy of 0.043 eV per atom and 21.4 Å³ per atom, and is listed with 6 atoms in its primitive cell. On its own mesh of k-points, that structure's gap is zero in r²SCAN.", "No lower state came from starting with parallel or opposed spins. The first, coarse run had moments, which died in the relaxation."]}, "run_times": {"relaxation_and_ground_state": ["The learned potential PET-MAD, first guess at the structure, which DFT may not use (12 atoms): 17 s on 4 vCPUs (AMD EPYC).", "r²SCAN single point, 14 runs (12 atoms): from 11 s (144 k-points, light settings) to 49 s (144 k-points, spin-polarised, light settings) on 4 vCPUs (AMD EPYC), summing to 8.2 min.", "r²SCAN single point, 5 runs: from 10 s (12 atoms, 360 k-points) to 62 s (24 atoms, 72 k-points, spin-polarised, light settings) on 16 vCPUs, summing to 2.1 min.", "r²SCAN relaxation, 2 runs (12 atoms, 162 k-points, spin-polarised): 45 s (7 steps) and 66 s (8 steps) on 16 vCPUs (AMD EPYC).", "r²SCAN single point with band energies (12 atoms, 180 k-points, bands at 183 k-points): 13 s on 16 vCPUs (AMD EPYC).", "Together these used 1.7 vCPU-hours."]}}